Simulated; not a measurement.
{"formula": "Ge2O3(SO4)", "space_group": "Pmn2_1", "property": "spin–orbit splittings at the band edges", "method": {"name": "r²SCAN with spin–orbit coupling", "program": "dft", "known_error": "In our tests on 11 semiconductors with no atom heavier than tellurium, r²SCAN's split-off energies were typically 5% under the measured ones (in Carrier and Wei, arXiv:cond-mat/0403409), while its gaps are usually too narrow, and its spin splittings have had only one test against measurement (Sakano et al., arXiv:1205.3005)."}, "notes": ["The bands, and so the gap, were made self-consistent with spin–orbit coupling, with no atom moved.", "Coordinates of k are in the reciprocal axes of the conventional cell.", "The remaining notes are on the crystal's structure and ground state.", "The gap in r²SCAN+rVV10 is typically 20 to 30% too narrow, by our tests."], "caution": "The crystal's structure or ground state is in some doubt; see the notes after the results.", "values": {"r²SCAN_gap_without_the_coupling_eV": 4.2, "r²SCAN_gap_with_the_coupling_eV": 4.2, "valence_top_at": "near k = (0.17, 0.5, 0)", "conduction_bottom_at": "Γ", "valence_spin_splitting_meV": 2, "valence_spin_splitting_coefficient_α_eV_Å": "under 0.05", "conduction_spin_splitting_meV": 0, "conduction_spin_splitting_coefficient_α_eV_Å": "under 0.05"}, "structure": {"cell": {"a": 9.818, "b": 5.628, "c": 5.082}, "sites": [["Ge", "4b", 0.1564, 0.0608, 0], ["S", "2a", 0, 0.3915, 0.3102], ["O", "2a", 0, 0.193, 0.4874], ["O", "2a", 0, 0.6265, 0.4088], ["O", "2a", 0, 0.9258, 0.9419], ["O", "4b", 0.1246, 0.36, 0.1179], ["O", "4b", 0.2436, 0.8901, 0.2272]], "relaxed_in": "r²SCAN+rVV10", "starting_structure": "a calculated one from the Open Quantum Materials Database"}, "ground_state": {"method": "r²SCAN+rVV10", "program": "dft", "energy_above_hull_meV_per_atom": 106, "magnetic_order": "none"}, "notes_on_the_results": {"notes": ["Without the coupling, neither edge is a threefold level that lies clear of the other bands, so no split-off energy is given.", "Spins at the valence edge: the band's two branches lie 1.9 meV apart. The edge lies 0.107 Å⁻¹ from the zone-boundary point k = (0, 0.5, 0), where time reversal makes them meet, and under 1 meV higher than the band there. Near that point they have no splitting that is linear in k, or one with a coefficient under 0.05 eV Å. The fit gives about 0.009, which is too small to be resolved here.", "Spins at the conduction edge: the band's two branches lie within 1 meV of each other. Near Γ they have no splitting that is linear in k, or one with a coefficient under 0.05 eV Å. The fit gives about 0.007, which is too small to be resolved here.", "The remaining notes are on the crystal's structure and ground state.", "The crystal's relaxation moved far from the starting structure."]}, "run_times": {"this_property": ["r²SCAN single point, 2 runs (20 atoms): 13 s (36 k-points) and 24 s (144 k-points) on 4 vCPUs (AMD EPYC).", "r²SCAN single point with band energies (20 atoms, 36 k-points, bands at 72 k-points): 14 s on 16 vCPUs (AMD EPYC).", "r²SCAN single point with band energies (20 atoms, 36 k-points, bands at 15 k-points): 15 s on 4 vCPUs (AMD EPYC).", "r²SCAN+SOC single point with band energies (20 atoms, 36 k-points, with a search for the band edges over many further k-points): 79 s on 16 vCPUs (AMD EPYC).", "Together these used 28 vCPU-minutes."]}}